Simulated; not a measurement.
{"formula": "Ba3ZnON2", "space_group": "P4/mmm", "property": "dielectric response", "method": {"name": "r²SCAN perturbation theory, at 0 K", "program": "dft", "known_error": "In our tests against measurements, in r²SCAN, electronic permittivities of main-group and closed-shell compounds were typically 4% too high (65 crystals), and static ones over 40 were from 6 to 130% too high, the largest worst (8, mostly measured at room temperature)."}, "notes": ["In our tests on crystals that have gaps under 1.5 eV and no Pb or Bi, the electronic permittivity was up to 40% off.", "The indices and the reflectance, at normal incidence, hold well below the gap and above the vibrations, and the polarisability is by Clausius and Mossotti's relation. A single permittivity is a mean over directions, and the single index and the reflectance follow from the mean electronic permittivity. The principal indices are listed lowest first, and the birefringence is their spread.", "Tensors have x along a and y in the plane of a and b, and a Born tensor is that of the atom at its site's listed position, with a row for each direction of the field. An element's sites are numbered in the structure's order.", "The listed frequencies are harmonic, at Γ and transverse, with each degenerate set given once. Stability away from Γ wasn't calculated."], "caution": "Some of these results are doubtful; see the notes after them.", "values": {"static_permittivity": 55.0, "electronic_permittivity": 5.84, "ionic_permittivity": 49.2, "refractive_index": 2.42, "principal_refractive_indices": [2.237, 2.237, 2.74], "birefringence": 0.503, "reflectance_below_the_gap": 0.172, "electronic_polarisability_Å3_per_formula_unit": 22.8, "static_permittivity_tensor": [[56.1, 0, 0], [0, 56.1, 0], [0, 0, 52.7]], "electronic_permittivity_tensor": [[5.01, 0, 0], [0, 5.01, 0], [0, 0, 7.51]], "born_charges_e": [{"site": "Ba1", "mean": 3.25, "tensor": [[2.53, 0, 0], [0, 2.53, 0], [0, 0, 4.69]]}, {"site": "Ba2", "mean": 2.75, "tensor": [[2.66, 0, 0], [0, 2.66, 0], [0, 0, 2.93]]}, {"site": "Zn", "mean": 0.37, "tensor": [[-0.41, 0, 0], [0, -0.41, 0], [0, 0, 1.94]]}, {"site": "O", "mean": -2.85, "tensor": [[-2.29, 0, 0], [0, -2.29, 0], [0, 0, -3.98]]}, {"site": "N", "mean": -3.13, "tensor": [[-2.57, 0, 0], [0, -2.57, 0], [0, 0, -4.26]]}], "infrared_active_frequencies_cm-1": [53, 79, 86, 110, 129, 237, 323, 650], "permittivity_that_each_adds": [23.2, 13.2, 0.94, 7.55, 0.07, 2.43, 1.38, 0.45], "other_optical_frequencies_cm-1": [63, 124, 131, 648], "highest_polar_longitudinal_frequency_cm-1": 719}, "structure": {"cell": {"a": 4.107, "c": 9.167}, "sites": [["Ba", "1a", 0, 0, 0], ["Ba", "2h", 0.5, 0.5, 0.2818], ["Zn", "1b", 0, 0, 0.5], ["O", "1c", 0.5, 0.5, 0], ["N", "2g", 0, 0, 0.3011]], "relaxed_in": "r²SCAN", "starting_structure": "a calculated one from the Materials Project"}, "ground_state": {"method": "r²SCAN", "program": "dft", "energy_above_hull_meV_per_atom": 9, "magnetic_order": "none"}, "notes_on_the_results": {"notes": ["The least direct gap is only 0.67 eV in r²SCAN, whose gaps are usually too narrow, so the electronic permittivity and the figures that follow from it may be too large. In our tests r²SCAN's ε∞ was 7% above measurement in GaAs, but 29% in Cu₂O, whose band edge has d states.", "Of the 49.2 that the ions add to the mean permittivity, 23.2 comes from the vibration at 53 cm⁻¹ (kinetic energy 62% Ba and 29% O), 13.2 from that at 79 cm⁻¹ (50% Zn, 26% N and 24% Ba) and 7.55 from that at 110 cm⁻¹ (46% Ba, 36% Zn and 13% N). The polar vibrations' mean frequency, weighted by what each adds and taken over inverse squares, is 67 cm⁻¹.", "The lowest optical vibration's kinetic energy is 62% Ba and 29% O, and the highest one's 67% N and 31% Zn.", "The structure's symmetry forbids piezoelectricity.", "The remaining notes are on the crystal's structure and ground state.", "At its size, the gap in r²SCAN is typically 20 to 40% too narrow, by our tests, and can be under half the real one."]}, "run_times": {"this_property": ["r²SCAN DFPT Γ-point phonons, permittivity and Born charges with their ground state (7 atoms, 256 k-points, further k-points of its own for the field's response): 50 s on 16 vCPUs (AMD EPYC).", "r²SCAN DFPT Γ-point phonons with their ground state (7 atoms, 968 k-points): 51 s on 16 vCPUs (AMD EPYC).", "Together these used 27 vCPU-minutes."]}}